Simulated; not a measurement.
{"formula": "CsLiAg2Br4", "space_group": "I222", "property": "spin–orbit splittings at the band edges", "method": {"name": "r²SCAN with spin–orbit coupling", "program": "dft", "known_error": "In our tests on 11 semiconductors with no atom heavier than tellurium, r²SCAN's split-off energies were typically 5% under the measured ones (in Carrier and Wei, arXiv:cond-mat/0403409), while its gaps are usually too narrow, and its spin splittings have had only one test against measurement (Sakano et al., arXiv:1205.3005)."}, "notes": ["The bands, and so the gap, were made self-consistent with spin–orbit coupling, with no atom moved.", "Coordinates of k are in the reciprocal axes of the conventional cell.", "The remaining notes are on the crystal's structure and ground state.", "r²SCAN+rVV10 puts Cu's and Ag's filled d levels too high, so such a compound's gap is typically 1 to 2 eV too narrow, and can close."], "values": {"r²SCAN_gap_without_the_coupling_eV": 2.2, "r²SCAN_gap_with_the_coupling_eV": 2.19, "valence_top_at": "zone-boundary point k = (0, 0, 1)", "conduction_bottom_at": "Γ", "valence_spin_splitting_meV": 0, "valence_spin_splitting_coefficient_α_eV_Å": "under 0.05", "conduction_spin_splitting_meV": 0, "conduction_spin_splitting_coefficient_α_eV_Å": "under 0.05"}, "structure": {"cell": {"a": 7.075, "b": 7.889, "c": 8.756}, "sites": [["Cs", "2a", 0, 0, 0], ["Li", "2c", 0, 0, 0.5], ["Ag", "4j", 0, 0.5, 0.1676], ["Br", "8k", 0.2068, 0.1861, 0.3372]], "relaxed_in": "r²SCAN+rVV10", "starting_structure": "a calculated one from the Alexandria database"}, "ground_state": {"method": "r²SCAN+rVV10", "program": "dft", "energy_above_hull_meV_per_atom": 38, "magnetic_order": "none"}, "notes_on_the_results": {"notes": ["Without the coupling, neither edge is a threefold level that lies clear of the other bands, so no split-off energy is given.", "Spins at the valence edge: the band's two branches lie within 1 meV of each other. Near the zone-boundary point k = (0, 0, 1) they have no splitting that is linear in k, or one with a coefficient under 0.05 eV Å. The fit gives about 0.023, which is too small to be resolved here.", "Spins at the conduction edge: the band's two branches lie within 1 meV of each other. Near Γ they have no splitting that is linear in k, or one with a coefficient under 0.05 eV Å. The fit gives about 0.032, which is too small to be resolved here."]}, "run_times": {"this_property": ["r²SCAN single point, 2 runs (8 atoms): 10 s (45 k-points) and 13 s (192 k-points) on 4 vCPUs (Intel Xeon).", "r²SCAN single point with band energies, 3 runs (8 atoms, 45 k-points): from 13 s (bands at 16 k-points) to 19 s (bands at 51 k-points) on 4 vCPUs (Intel Xeon), summing to 45 s.", "r²SCAN+SOC single point with band energies (8 atoms, 45 k-points, with a search for the band edges over many further k-points): 30 s on 16 vCPUs (Intel Xeon).", "Together these used 13 vCPU-minutes."]}}